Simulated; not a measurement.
{"formula": "CaIn2N2", "space_group": "R-3m", "property": "electric field gradients and quadrupole couplings", "method": {"name": "r²SCAN", "program": "dft", "known_error": "These runs use's own PAW data, which differ from the ground state's."}, "notes": ["The gradients are for atoms at rest. Vzz is the tensor's principal value of largest size. A coupling is the size of eQVzz/h, for the isotope's tabulated quadrupole moment Q (Stone, IAEA, INDC(NDS)-0833, 2021).", "Spin–orbit coupling is left out, which can move the gradients at and beside In. In our tests it moved some heavy elements' by next to nothing, and Bi's in Bi₂Se₃ by over half."], "caution": "Some of these results are doubtful; see the notes after them.", "structure": {"cell": {"a": 3.411, "c": 23.453}, "sites": [["Ca", "3a", 0, 0, 0], ["In", "6c", 0, 0, 0.2218], ["N", "6c", 0, 0, 0.3983]], "relaxed_in": "r²SCAN", "starting_structure": "a calculated one from the Materials Project"}, "values": {"sites": {"Ca": {"Vzz_1e21_V_per_m2": -0.75, "asymmetry": 0.0, "isotope": "43Ca", "quadrupole_coupling_size_MHz": 0.737, "highest_NQR_line_MHz": 0.158}, "In": {"Vzz_1e21_V_per_m2": -2.75, "asymmetry": 0.0, "Vzz_axis": "along c", "isotope": "115In", "quadrupole_coupling_size_MHz": 51.3, "highest_NQR_line_MHz": 8.55}, "N": {"Vzz_1e21_V_per_m2": -0.6, "asymmetry": 0.0, "isotope": "14N", "quadrupole_coupling_size_MHz": 0.298, "highest_NQR_line_MHz": 0.224}}}, "ground_state": {"method": "r²SCAN", "program": "dft", "energy_above_hull_meV_per_atom": 81, "magnetic_order": "none"}, "notes_on_the_results": {"notes": ["By Löwdin's projections in the DFT code, In's p orbital along the axis of Vzz holds 0.64 electrons, and the two across it 0.48 each on average. These counts move charge from anions to cations, so they compare only between sites with like neighbours, and to about 0.03 electron. In our tests an imbalance of under 0.2 electron followed the gradient poorly.", "At Ca and N, a coarser mesh of k-points may change the gradient by up to a quarter, or by 0.04 × 10²¹ V/m² where it is small.", "The remaining notes are on the crystal's structure and ground state.", "The crystal lies 81 meV per atom above another structure of this formula, one from our own calculations in space group R-3m too but with its atoms arranged differently.", "The ground state's bands, in r²SCAN, touch or overlap only slightly, and that functional can close a real gap."]}, "run_times": {"this_property": ["r²SCAN single point with electric field gradients (5 atoms, 5,776 k-points): 30 s on 4 vCPUs (Intel Xeon).", "r²SCAN single point with electric field gradients on a coarser k-mesh as a check (5 atoms, 2,700 k-points): 18 s on 4 vCPUs (Intel Xeon).", "r²SCAN single point (5 atoms, 578 k-points): 8 s on 4 vCPUs (AMD EPYC).", "Together these used 3.7 vCPU-minutes."]}}